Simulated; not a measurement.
{"formula": "C3H5F6FeN4O3P", "space_group": "P-1", "property": "spin–orbit splittings at the band edges", "method": {"name": "r²SCAN with spin–orbit coupling", "program": "dft", "known_error": "In our tests on 11 semiconductors with no atom heavier than tellurium, r²SCAN's split-off energies were typically 5% under the measured ones (in Carrier and Wei, arXiv:cond-mat/0403409), while its gaps are usually too narrow, and its spin splittings have had only one test against measurement (Sakano et al., arXiv:1205.3005)."}, "notes": ["The bands, and so the gap, were made self-consistent with spin–orbit coupling, with no atom moved.", "The crystal has an inversion, which with time reversal keeps every level twofold, so no band's spins are split.", "Coordinates of k are in the reciprocal axes of the conventional cell.", "The remaining notes are on the crystal's structure and ground state.", "In a crystal of molecules, the gap in r²SCAN+rVV10 was typically 35 to 45% narrower than by G₀W₀ in our tests."], "structure": {"cell": {"a": 7.257, "b": 7.366, "c": 11.902, "alpha": 73.33, "beta": 88.37, "gamma": 61.12}, "sites": [["Fe", "2i", 0.2123, 0.4957, 0.7184], ["C", "2i", 0.3024, 0.3022, 0.9885], ["C", "2i", 0.3609, 0.2199, 0.1149], ["C", "2i", 0.4626, 0.3345, 0.1554], ["P", "1a", 0, 0, 0], ["P", "1f", 0.5, 0, 0.5], ["O", "2i", 0.0222, 0.3224, 0.6137], ["O", "2i", 0.0382, 0.0497, 0.3524], ["O", "2i", 0.4074, 0.596, 0.376], ["N", "2i", 0.0606, 0.7652, 0.6856], ["N", "2i", 0.0968, 0.3839, 0.6653], ["N", "2i", 0.2613, 0.3728, 0.8874], ["N", "2i", 0.4471, 0.4319, 0.6713], ["H", "2i", 0.2173, 0.2422, 0.1553], ["H", "2i", 0.3513, 0.5086, 0.1345], ["H", "2i", 0.3963, 0.6886, 0.8872], ["H", "2i", 0.4698, 0.0442, 0.138], ["H", "2i", 0.5083, 0.2618, 0.2506], ["F", "2i", 0.0171, 0.1185, 0.8661], ["F", "2i", 0.0588, 0.7827, 0.9652], ["F", "2i", 0.2498, 0.9081, 0.037], ["F", "2i", 0.2971, 0.2383, 0.4384], ["F", "2i", 0.3432, 0.9048, 0.5482], ["F", "2i", 0.5006, 0.9384, 0.3799]], "relaxed_in": "r²SCAN+rVV10", "starting_structure": "a measured one from the Crystallography Open Database"}, "values": {"r²SCAN_gap_without_the_coupling_eV": 2.31, "r²SCAN_gap_with_the_coupling_eV": 2.31, "valence_top_at": "near k = (0.33, 0.33, 0.33)", "conduction_bottom_at": "near k = (0.33, 0.58, −0.08)", "valence_spin_splitting_meV": 0, "valence_spin_splitting_coefficient_α_eV_Å": 0, "conduction_spin_splitting_meV": 0, "conduction_spin_splitting_coefficient_α_eV_Å": 0}, "ground_state": {"method": "r²SCAN+rVV10", "program": "dft", "energy_above_hull_meV_per_atom": 424, "magnetic_order": "none"}, "notes_on_the_results": {"notes": ["Without the coupling, neither edge is a threefold level that lies clear of the other bands, so no split-off energy is given.", "The remaining notes are on the crystal's structure and ground state.", "Its volume ends 8% smaller than in the measured structure from which it began. The calculation leaves out thermal and zero-point expansion."]}, "run_times": {"this_property": ["r²SCAN single point, 2 runs (46 atoms): 11 s (18 k-points) and 43 s (75 k-points) on 16 vCPUs (Intel Xeon).", "r²SCAN single point with band energies, 2 runs (46 atoms, 18 k-points): 31 s (bands at 90 k-points) and 42 s (bands at 83 k-points) on 16 vCPUs (Intel Xeon).", "r²SCAN+SOC single point with band energies (46 atoms, 18 k-points, with a search for the band edges over many further k-points): 31 s on 16 vCPUs (Intel Xeon).", "Together these used 42 vCPU-minutes."]}}